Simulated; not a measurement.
{"formula": "RuOF2", "space_group": "P2_1", "property": "altermagnetism and spin splitting", "method": {"name": "r²SCAN", "program": "dft", "known_error": "Its classing of a given order agreed with a second analysis for all 137 antiferromagnets in our tests, so it is as sure as the calculated order and structure."}, "notes": ["The remaining notes are on the crystal's structure and ground state.", "r²SCAN can choose the wrong magnetic order, or give one to a crystal that really has none."], "caution": "The crystal's structure or ground state is in some doubt; see the notes after the results.", "structure": {"cell": {"a": 4.796, "b": 7.172, "c": 5.422, "beta": 100.87}, "sites": [["Ru", "2a", -0.0001, 0, 0.1961], ["Ru", "2a", 0.4712, 0.2014, 0.5834], ["O", "2a", 0.2135, 0.301, 0.7497], ["O", "2a", 0.3249, 0.9401, 0.4465], ["F", "2a", 0.1871, 0.6145, 0.5414], ["F", "2a", 0.2045, 0.9442, 0.9467], ["F", "2a", 0.2363, 0.2438, 0.2438], ["F", "2a", 0.2998, 0.6133, 0.0879]], "relaxed_in": "r²SCAN", "starting_structure": "a calculated one from the Open Quantum Materials Database"}, "values": {"is_altermagnet": false, "largest_spin_moment_within_a_sphere_μB": 0.72, "best_other_order_less_best_altermagnet_meV_per_magnetic_atom": -2.4}, "ground_state": {"method": "r²SCAN", "program": "dft", "energy_above_hull_meV_per_atom": 91, "magnetic_order": "antiferromagnetic"}, "notes_on_the_results": {"notes": ["In the calculated order, spins are opposed in all of the Ru1–Ru2 pairs at 3.13 Å and in all at 3.36 Å. An element's sites are numbered as they come in the structure. The real crystal's pattern can be another.", "It isn't an altermagnet, since a translation takes one spin's atoms to the other's, which makes the two spins' bands the same at every k-point. Of the orders that were searched, the best altermagnet lies 2.4 meV per Ru higher.", "The remaining notes are on the crystal's structure and ground state.", "Another structure of this formula, one from OQMD in space group Immm, lies 70 meV per atom below the crystal.", "Without a U, the gap in r²SCAN of a compound with moments on an open d shell can be several times too narrow.", "The ground state leaves out spin–orbit coupling, which is strong on Ru, and can change or remove the moments, and with them the order and any gap."]}}